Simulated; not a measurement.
{"material": "amorphous Y₀.₈Si₀.₂O₁.₆ on GaN", "family": "amorphous insulators on GaN and silicon carbide", "design": {"channel": "GaN", "host": "Y", "guest": "Si", "share": 0.2, "nitrogen": 0}, "what": "one periodic stack of amorphous Y₀.₈Si₀.₂O₁.₆ and GaN(0001), with two interfaces", "formula": "Ga120Y32H18N120O73Si8", "method": "Quenched from the melt with the learned potential PET-MAD, and partly relaxed in r²SCAN with the channel's inner planes held. The barriers use this stack's line-up, HSE06 edges for the channel, and dielectric-dependent PBE0 edges for the vibrating glass. The channel is two mirrored halves, whose backs are capped with hydrogen and face each other across a gap.", "check_against_measurements": {"summary": "Barriers for holes were compared with 18 photoemission values from three groups, mostly of simple oxides on GaN. A change of insulator within one group's values was 0.63 eV off, against 1.03 eV for predicting no change, but among the metal oxides alone it was hardly better than predicting no change. Barriers for electrons failed the same check (1.6 eV off, no better than no change), and oxynitrides, the interface's own dipole and the other properties are unchecked.", "properties": {"barrier for holes": {"bar": "missed, with an error in a change of 0.63 eV, where 0.5 was allowed and predicting no change gives 1.03", "least_change_taken_as_resolved": "0.65 eV"}}, "failed": {"barrier for electrons": "an error in a change of 1.63 eV, against a bar of 0.50 and 1.60 for predicting no change"}}, "known_limit": "Against 12 measured cases on GaN and SiC, ten of this method's conduction edges were within about 0.8 eV, as often high as low. MgO's was about 3 eV too low, and that of an oxide of Al and Ti 1.5 eV too high. So a change in the barrier for electrons between insulators was no better than predicting none.", "caveats": ["By our own rule, a cell is partly crystallised if its cations' strongest Bragg peak is over half a perfect crystal's. Glassy ones have 0.15 to 0.4 of it, and some lie between.", "The hybrid's gaps of these glasses can miss those of real films by about 2 eV either way. Silica's is 9.9 eV against a measured 8.9 (Afanas'ev and Stesmans, 2000), and MgO's barriers on GaN are 2.3 eV for holes and 0.1 for electrons, against a measured 1.2 and 2.8 (Supardan and colleagues, 2019)."], "quench_ps": 13.8, "partly_crystallised": false, "strongest_bragg_peak_of_the_cations": 0.304, "barriers_ev": {"electrons": 1.666, "holes": 1.449}, "r2scan_gap_at_one_k_point_ev": 2.317, "largest_force_left_ev_angstrom": 0.164, "structure_from_learned_potential": {"lattice_angstrom": [[9.567, 5.524, 0.0], [-9.567, 5.524, 0.0], [0.0, 0.0, 45.748]], "sites_fractional": [["Ga", 0.9986, 0.4969, 0.6167], ["Ga", 0.1781, 0.8266, 0.614], ["Ga", 0.0046, 0.9993, 0.6155], ["Ga", 0.1698, 0.3545, 0.6139], ["Ga", 0.3184, 0.6463, 0.6132], ["Ga", 0.3289, 0.1648, 0.615], ["Ga", 0.4996, 0.4956, 0.6095], ["Ga", 0.6674, 0.828, 0.6137], ["Ga", 0.5079, 0.0013, 0.6164], ["Ga", 0.6626, 0.3335, 0.6131], ["Ga", 0.8385, 0.6675, 0.6052], ["Ga", 0.8419, 0.1613, 0.6111], ["N", 0.1606, 0.6592, 0.5982], ["N", 0.3385, 0.0004, 0.6008], ["N", 0.164, 0.174, 0.6018], ["N", 0.3388, 0.4981, 0.5959], ["N", 0.4943, 0.8232, 0.6024], ["N", 0.4956, 0.3268, 0.5985], ["N", 0.6697, 0.665, 0.5979], ["N", 0.834, 0.9898, 0.5991], ["N", 0.6729, 0.1684, 0.5999], ["N", 0.832, 0.4974, 0.599], ["N", 0.0097, 0.8342, 0.6], ["N", 0.9985, 0.3353, 0.5986], ["Ga", 0.1654, 0.6654, 0.5564], ["Ga", 0.3348, 0.0005, 0.5576], ["Ga", 0.1668, 0.1687, 0.558], ["Ga", 0.3328, 0.4994, 0.5549], ["Ga", 0.4984, 0.8318, 0.5579], ["Ga", 0.499, 0.3315, 0.5562], ["Ga", 0.6657, 0.6669, 0.5551], ["Ga", 0.8339, 0.9986, 0.5565], ["Ga", 0.6671, 0.1666, 0.5571], ["Ga", 0.8337, 0.4974, 0.556], ["Ga", 0.0037, 0.8358, 0.5562], ["Ga", 0.0005, 0.3346, 0.5565], ["N", 0.0, 0.5, 0.5425], ["N", 0.1667, 0.8333, 0.5425], ["N", 0.0, 0.0, 0.5425], ["N", 0.1667, 0.3333, 0.5425], ["N", 0.3333, 0.6667, 0.5425], ["N", 0.3333, 0.1667, 0.5425], ["N", 0.5, 0.5, 0.5425], ["N", 0.6667, 0.8333, 0.5425], ["N", 0.5, 0.0, 0.5425], ["N", 0.6667, 0.3333, 0.5425], ["N", 0.8333, 0.6667, 0.5425], ["N", 0.8333, 0.1667, 0.5425], ["Ga", 0.0, 0.5, 0.4998], ["Ga", 0.1667, 0.8333, 0.4998], ["Ga", 0.0, 0.0, 0.4998], ["Ga", 0.1667, 0.3333, 0.4998], ["Ga", 0.3333, 0.6667, 0.4998], ["Ga", 0.3333, 0.1667, 0.4998], ["Ga", 0.5, 0.5, 0.4998], ["Ga", 0.6667, 0.8333, 0.4998], ["Ga", 0.5, 0.0, 0.4998], ["Ga", 0.6667, 0.3333, 0.4998], ["Ga", 0.8333, 0.6667, 0.4998], ["Ga", 0.8333, 0.1667, 0.4998], ["N", 0.1667, 0.6667, 0.4858], ["N", 0.3333, 1.0, 0.4858], ["N", 0.1667, 0.1667, 0.4858], ["N", 0.3333, 0.5, 0.4858], ["N", 0.5, 0.8333, 0.4858], ["N", 0.5, 0.3333, 0.4858], ["N", 0.6667, 0.6667, 0.4858], ["N", 0.8333, 1.0, 0.4858], ["N", 0.6667, 0.1667, 0.4858], ["N", 0.8333, 0.5, 0.4858], ["N", 0.0, 0.8333, 0.4858], ["N", 1.0, 0.3333, 0.4858], ["Ga", 0.1667, 0.6667, 0.443], ["Ga", 0.3333, 1.0, 0.443], ["Ga", 0.1667, 0.1667, 0.443], ["Ga", 0.3333, 0.5, 0.443], ["Ga", 0.5, 0.8333, 0.443], ["Ga", 0.5, 0.3333, 0.443], ["Ga", 0.6667, 0.6667, 0.443], ["Ga", 0.8333, 1.0, 0.443], ["Ga", 0.6667, 0.1667, 0.443], ["Ga", 0.8333, 0.5, 0.443], ["Ga", 0.0, 0.8333, 0.443], ["Ga", 1.0, 0.3333, 0.443], ["N", 0.0, 0.5, 0.429], ["N", 0.1667, 0.8333, 0.429], ["N", 0.0, 0.0, 0.429], ["N", 0.1667, 0.3333, 0.429], ["N", 0.3333, 0.6667, 0.429], ["N", 0.3333, 0.1667, 0.429], ["N", 0.5, 0.5, 0.429], ["N", 0.6667, 0.8333, 0.429], ["N", 0.5, 0.0, 0.429], ["N", 0.6667, 0.3333, 0.429], ["N", 0.8333, 0.6667, 0.429], ["N", 0.8333, 0.1667, 0.429], ["Ga", 0.0, 0.5, 0.3862], ["Ga", 0.1667, 0.8333, 0.3862], ["Ga", 0.0, 0.0, 0.3862], ["Ga", 0.1667, 0.3333, 0.3862], ["Ga", 0.3333, 0.6667, 0.3862], ["Ga", 0.3333, 0.1667, 0.3862], ["Ga", 0.5, 0.5, 0.3862], ["Ga", 0.6667, 0.8333, 0.3862], ["Ga", 0.5, 0.0, 0.3862], ["Ga", 0.6667, 0.3333, 0.3862], ["Ga", 0.8333, 0.6667, 0.3862], ["Ga", 0.8333, 0.1667, 0.3862], ["N", 0.1667, 0.6667, 0.3722], ["N", 0.3333, 1.0, 0.3722], ["N", 0.1667, 0.1667, 0.3722], ["N", 0.3333, 0.5, 0.3722], ["N", 0.5, 0.8333, 0.3722], ["N", 0.5, 0.3333, 0.3722], ["N", 0.6667, 0.6667, 0.3722], ["N", 0.8333, 1.0, 0.3722], ["N", 0.6667, 0.1667, 0.3722], ["N", 0.8333, 0.5, 0.3722], ["N", 0.0, 0.8333, 0.3722], ["N", 1.0, 0.3333, 0.3722], ["H", 0.3333, 1.0, 0.3499], ["H", 0.1667, 0.1667, 0.3499], ["H", 0.3333, 0.5, 0.3499], ["H", 0.5, 0.8333, 0.3499], ["H", 0.6667, 0.6667, 0.3499], ["H", 0.6667, 0.1667, 0.3499], ["H", 0.8333, 0.5, 0.3499], ["H", 0.0, 0.8333, 0.3499], ["H", 1.0, 0.3333, 0.3499], ["Ga", 0.9987, 0.5008, 0.0085], ["Ga", 0.167, 0.8386, 0.9992], ["Ga", 0.0019, 0.005, 0.9998], ["Ga", 0.1721, 0.3395, 0.9993], ["Ga", 0.3345, 0.6688, 0.9991], ["Ga", 0.3351, 0.1709, 0.9985], ["Ga", 0.5036, 0.5024, 0.9986], ["Ga", 0.6675, 0.8391, 0.9999], ["Ga", 0.4984, 0.0012, 0.9995], ["Ga", 0.6638, 0.3338, 0.0004], ["Ga", 0.8339, 0.6719, 0.9981], ["Ga", 0.8318, 0.1675, 0.9996], ["N", 0.1668, 0.6696, 0.0137], ["N", 0.3329, 0.002, 0.0139], ["N", 0.1677, 0.1719, 0.0138], ["N", 0.3371, 0.5044, 0.0135], ["N", 0.4984, 0.8343, 0.0141], ["N", 0.5001, 0.3362, 0.0143], ["N", 0.668, 0.6704, 0.0134], ["N", 0.8353, 0.0045, 0.0142], ["N", 0.6673, 0.169, 0.0141], ["N", 0.8324, 0.504, 0.0139], ["N", 0.9996, 0.836, 0.0135], ["N", 0.0014, 0.3343, 0.0142], ["Ga", 0.1693, 0.6695, 0.0574], ["Ga", 0.3337, 0.0009, 0.0562], ["Ga", 0.1672, 0.1671, 0.0562], ["Ga", 0.3345, 0.5006, 0.0562], ["Ga", 0.5003, 0.8338, 0.0565], ["Ga", 0.4992, 0.3336, 0.0565], ["Ga", 0.6665, 0.667, 0.056], ["Ga", 0.8338, 0.0002, 0.0566], ["Ga", 0.6664, 0.1665, 0.0565], ["Ga", 0.8309, 0.5007, 0.0574], ["Ga", 0.9997, 0.8336, 0.0562], ["Ga", 0.0003, 0.331, 0.0575], ["N", 0.0, 0.5, 0.0708], ["N", 0.1667, 0.8333, 0.0708], ["N", 0.0, 0.0, 0.0708], ["N", 0.1667, 0.3333, 0.0708], ["N", 0.3333, 0.6667, 0.0708], ["N", 0.3333, 0.1667, 0.0708], ["N", 0.5, 0.5, 0.0708], ["N", 0.6667, 0.8333, 0.0708], ["N", 0.5, 0.0, 0.0708], ["N", 0.6667, 0.3333, 0.0708], ["N", 0.8333, 0.6667, 0.0708], ["N", 0.8333, 0.1667, 0.0708], ["Ga", 0.0, 0.5, 0.1135], ["Ga", 0.1667, 0.8333, 0.1135], ["Ga", 0.0, 0.0, 0.1135], ["Ga", 0.1667, 0.3333, 0.1135], ["Ga", 0.3333, 0.6667, 0.1135], ["Ga", 0.3333, 0.1667, 0.1135], ["Ga", 0.5, 0.5, 0.1135], ["Ga", 0.6667, 0.8333, 0.1135], ["Ga", 0.5, 0.0, 0.1135], ["Ga", 0.6667, 0.3333, 0.1135], ["Ga", 0.8333, 0.6667, 0.1135], ["Ga", 0.8333, 0.1667, 0.1135], ["N", 0.1667, 0.6667, 0.1275], ["N", 0.3333, 1.0, 0.1275], ["N", 0.1667, 0.1667, 0.1275], ["N", 0.3333, 0.5, 0.1275], ["N", 0.5, 0.8333, 0.1275], ["N", 0.5, 0.3333, 0.1275], ["N", 0.6667, 0.6667, 0.1275], ["N", 0.8333, 1.0, 0.1275], ["N", 0.6667, 0.1667, 0.1275], ["N", 0.8333, 0.5, 0.1275], ["N", 0.0, 0.8333, 0.1275], ["N", 1.0, 0.3333, 0.1275], ["Ga", 0.1667, 0.6667, 0.1703], ["Ga", 0.3333, 1.0, 0.1703], ["Ga", 0.1667, 0.1667, 0.1703], ["Ga", 0.3333, 0.5, 0.1703], ["Ga", 0.5, 0.8333, 0.1703], ["Ga", 0.5, 0.3333, 0.1703], ["Ga", 0.6667, 0.6667, 0.1703], ["Ga", 0.8333, 1.0, 0.1703], ["Ga", 0.6667, 0.1667, 0.1703], ["Ga", 0.8333, 0.5, 0.1703], ["Ga", 0.0, 0.8333, 0.1703], ["Ga", 1.0, 0.3333, 0.1703], ["N", 0.0, 0.5, 0.1843], ["N", 0.1667, 0.8333, 0.1843], ["N", 0.0, 0.0, 0.1843], ["N", 0.1667, 0.3333, 0.1843], ["N", 0.3333, 0.6667, 0.1843], ["N", 0.3333, 0.1667, 0.1843], ["N", 0.5, 0.5, 0.1843], ["N", 0.6667, 0.8333, 0.1843], ["N", 0.5, 0.0, 0.1843], ["N", 0.6667, 0.3333, 0.1843], ["N", 0.8333, 0.6667, 0.1843], ["N", 0.8333, 0.1667, 0.1843], ["Ga", 0.0, 0.5, 0.2271], ["Ga", 0.1667, 0.8333, 0.2271], ["Ga", 0.0, 0.0, 0.2271], ["Ga", 0.1667, 0.3333, 0.2271], ["Ga", 0.3333, 0.6667, 0.2271], ["Ga", 0.3333, 0.1667, 0.2271], ["Ga", 0.5, 0.5, 0.2271], ["Ga", 0.6667, 0.8333, 0.2271], ["Ga", 0.5, 0.0, 0.2271], ["Ga", 0.6667, 0.3333, 0.2271], ["Ga", 0.8333, 0.6667, 0.2271], ["Ga", 0.8333, 0.1667, 0.2271], ["N", 0.1667, 0.6667, 0.2411], ["N", 0.3333, 1.0, 0.2411], ["N", 0.1667, 0.1667, 0.2411], ["N", 0.3333, 0.5, 0.2411], ["N", 0.5, 0.8333, 0.2411], ["N", 0.5, 0.3333, 0.2411], ["N", 0.6667, 0.6667, 0.2411], ["N", 0.8333, 1.0, 0.2411], ["N", 0.6667, 0.1667, 0.2411], ["N", 0.8333, 0.5, 0.2411], ["N", 0.0, 0.8333, 0.2411], ["N", 1.0, 0.3333, 0.2411], ["H", 0.3333, 1.0, 0.2634], ["H", 0.1667, 0.1667, 0.2634], ["H", 0.3333, 0.5, 0.2634], ["H", 0.5, 0.8333, 0.2634], ["H", 0.6667, 0.6667, 0.2634], ["H", 0.6667, 0.1667, 0.2634], ["H", 0.8333, 0.5, 0.2634], ["H", 0.0, 0.8333, 0.2634], ["H", 1.0, 0.3333, 0.2634], ["O", 0.1808, 0.8452, 0.8989], ["Y", 0.9864, 0.767, 0.8666], ["Y", 0.8172, 0.834, 0.9314], ["O", 0.6297, 0.5868, 0.6955], ["Y", 0.6737, 0.4916, 0.9304], ["O", 0.8626, 0.3768, 0.8469], ["O", 0.9216, 0.1354, 0.8227], ["Y", 0.9835, 0.7765, 0.7479], ["O", 0.4611, 0.6866, 0.6842], ["O", 0.0096, 0.9621, 0.6548], ["O", 0.3197, 0.7875, 0.7253], ["O", 0.5836, 0.784, 0.739], ["Si", 0.1405, 0.7159, 0.8028], ["Y", 0.8041, 0.53, 0.6997], ["Y", 0.0432, 0.1745, 0.863], ["O", 0.0106, 0.3019, 0.7569], ["O", 0.3742, 0.5567, 0.7686], ["Y", 0.3223, 0.4479, 0.81], ["O", 0.1392, 0.7571, 0.8369], ["O", 0.4942, 0.5133, 0.6489], ["O", 0.2915, 0.2603, 0.8478], ["O", 0.0032, 0.0104, 0.9592], ["Y", 0.9535, 0.3344, 0.8087], ["Y", 0.5048, 0.8326, 0.9318], ["O", 0.4877, 0.4286, 0.8904], ["O", 0.5397, 0.8772, 0.8063], ["O", 0.7493, 0.2891, 0.7869], ["Y", 0.3349, 0.9909, 0.7423], ["O", 0.5694, 0.0259, 0.654], ["O", 0.9413, 0.3764, 0.7081], ["O", 0.4181, 0.3331, 0.7336], ["Y", 0.353, 0.4956, 0.9299], ["O", 0.2477, 0.2481, 0.7815], ["O", 0.4539, 0.6271, 0.8376], ["O", 0.0148, 0.5543, 0.8876], ["Y", 0.4778, 0.2663, 0.686], ["O", 0.2908, 0.6326, 0.904], ["O", 0.2204, 0.2988, 0.9003], ["O", 0.672, 0.2988, 0.7096], ["O", 0.021, 0.7079, 0.7029], ["Si", 0.8867, 0.3892, 0.8821], ["O", 0.1415, 0.3979, 0.8391], ["O", 0.0427, 0.9739, 0.845], ["O", 0.8007, 0.68, 0.8337], ["O", 0.0421, 0.9516, 0.7845], ["O", 0.399, 0.0476, 0.6983], ["Y", 0.1441, 0.6716, 0.9289], ["Si", 0.0567, 0.3415, 0.7219], ["O", 0.245, 0.8539, 0.7832], ["Y", 0.8776, 0.0086, 0.6828], ["O", 0.3118, 0.1513, 0.6549], ["Y", 0.2271, 0.0634, 0.8153], ["Y", 0.3895, 0.9854, 0.8766], ["O", 0.7283, 0.0666, 0.7034], ["O", 0.9776, 0.0203, 0.9033], ["O", 0.8278, 0.6679, 0.9577], ["Y", 0.0476, 0.1031, 0.7533], ["Y", 0.1714, 0.9428, 0.6795], ["O", 0.5901, 0.7084, 0.9107], ["Y", 0.3995, 0.7623, 0.7683], ["Si", 0.5252, 0.8012, 0.8375], ["O", 0.6464, 0.3397, 0.6532], ["Y", 0.184, 0.0132, 0.9326], ["O", 0.6932, 0.7975, 0.6542], ["Y", 0.2123, 0.6075, 0.8591], ["Si", 0.4078, 0.2975, 0.7684], ["O", 0.3263, 0.1669, 0.9594], ["Y", 0.7537, 0.2039, 0.7416], ["Y", 0.6735, 0.1793, 0.9345], ["O", 0.6705, 0.3419, 0.9606], ["O", 0.2103, 0.798, 0.6533], ["Y", 0.1407, 0.6004, 0.682], ["O", 0.2088, 0.6149, 0.8032], ["O", 0.8888, 0.1587, 0.6499], ["O", 0.9872, 0.6417, 0.7881], ["O", 0.8002, 0.565, 0.7447], ["O", 0.1571, 0.8302, 0.959], ["O", 0.6774, 0.862, 0.9602], ["Y", 0.8542, 0.9075, 0.814], ["O", 0.5448, 0.0228, 0.7554], ["O", 0.8444, 0.186, 0.9593], ["Y", 0.0123, 0.1972, 0.9333], ["O", 0.7542, 0.3654, 0.9022], ["O", 0.5117, 0.003, 0.96], ["O", 0.2079, 0.4718, 0.7136], ["O", 0.9426, 0.4843, 0.6559], ["Y", 0.7508, 0.5421, 0.7912], ["Y", 0.7685, 0.2423, 0.6705], ["O", 0.5101, 0.4997, 0.9583], ["O", 0.038, 0.1931, 0.7097], ["O", 0.174, 0.3623, 0.9591], ["O", 0.3429, 0.1458, 0.8947], ["O", 0.4114, 0.8163, 0.8564], ["O", 0.7578, 0.7487, 0.7756], ["O", 0.3227, 0.668, 0.9586], ["O", 0.56, 0.0123, 0.9026], ["O", 0.8593, 0.8791, 0.7254], ["O", 0.1449, 0.9899, 0.7271], ["Si", 0.5738, 0.6499, 0.6694], ["O", 0.2015, 0.5087, 0.642], ["Y", 0.6341, 0.6421, 0.8689], ["Y", 0.5064, 0.9101, 0.6957], ["Y", 0.5621, 0.0961, 0.8008], ["O", 0.812, 0.6775, 0.8973], ["O", 0.5154, 0.421, 0.7901], ["O", 0.6812, 0.8516, 0.8493], ["Y", 0.4332, 0.5484, 0.7252], ["Si", 0.3434, 0.2829, 0.8825], ["O", 0.9379, 0.2786, 0.894], ["Si", 0.7423, 0.85, 0.751], ["O", 0.414, 0.0737, 0.8337], ["O", 0.8119, 0.0035, 0.7671], ["O", 0.4146, 0.1575, 0.7764]]}, "structure_after_r2scan": {"lattice_angstrom": [[9.567, 5.524, 0.0], [-9.567, 5.524, 0.0], [0.0, 0.0, 45.748]], "sites_fractional": [["Ga", 0.9989, 0.4965, 0.6171], ["Ga", 0.1771, 0.8264, 0.6143], ["Ga", 0.0034, 0.9985, 0.6157], ["Ga", 0.1692, 0.3523, 0.6138], ["Ga", 0.3175, 0.6461, 0.6136], ["Ga", 0.3287, 0.1646, 0.6152], ["Ga", 0.4989, 0.4957, 0.6098], ["Ga", 0.6666, 0.8271, 0.614], ["Ga", 0.5068, 0.0007, 0.6166], ["Ga", 0.6618, 0.3334, 0.6134], ["Ga", 0.8382, 0.6671, 0.6056], ["Ga", 0.8408, 0.1609, 0.6115], ["N", 0.1605, 0.6595, 0.5982], ["N", 0.3381, 0.0002, 0.6008], ["N", 0.1635, 0.1729, 0.6017], ["N", 0.3375, 0.4978, 0.5961], ["N", 0.4942, 0.8232, 0.6024], ["N", 0.4951, 0.3271, 0.5987], ["N", 0.6693, 0.6648, 0.5981], ["N", 0.8331, 0.9895, 0.5993], ["N", 0.6723, 0.1681, 0.6001], ["N", 0.8316, 0.4969, 0.5991], ["N", 0.0092, 0.8342, 0.6], ["N", 0.9985, 0.3347, 0.5988], ["Ga", 0.1652, 0.6654, 0.5566], ["Ga", 0.3348, 0.0005, 0.5578], ["Ga", 0.1667, 0.1687, 0.558], ["Ga", 0.3329, 0.4996, 0.5551], ["Ga", 0.4982, 0.8318, 0.5581], ["Ga", 0.4989, 0.3315, 0.5564], ["Ga", 0.6658, 0.6669, 0.5554], ["Ga", 0.8336, 0.9984, 0.5567], ["Ga", 0.6671, 0.1666, 0.5573], ["Ga", 0.8337, 0.4974, 0.5563], ["Ga", 0.0037, 0.8358, 0.5564], ["Ga", 0.0005, 0.3346, 0.5567], ["N", 0.0, 0.5, 0.5425], ["N", 0.1667, 0.8333, 0.5425], ["N", 0.0, 0.0, 0.5425], ["N", 0.1667, 0.3333, 0.5425], ["N", 0.3333, 0.6667, 0.5425], ["N", 0.3333, 0.1667, 0.5425], ["N", 0.5, 0.5, 0.5425], ["N", 0.6667, 0.8333, 0.5425], ["N", 0.5, 0.0, 0.5425], ["N", 0.6667, 0.3333, 0.5425], ["N", 0.8333, 0.6667, 0.5425], ["N", 0.8333, 0.1667, 0.5425], ["Ga", 0.0, 0.5, 0.4998], ["Ga", 0.1667, 0.8333, 0.4998], ["Ga", 0.0, 0.0, 0.4998], ["Ga", 0.1667, 0.3333, 0.4998], ["Ga", 0.3333, 0.6667, 0.4998], ["Ga", 0.3333, 0.1667, 0.4998], ["Ga", 0.5, 0.5, 0.4998], ["Ga", 0.6667, 0.8333, 0.4998], ["Ga", 0.5, 0.0, 0.4998], ["Ga", 0.6667, 0.3333, 0.4998], ["Ga", 0.8333, 0.6667, 0.4998], ["Ga", 0.8333, 0.1667, 0.4998], ["N", 0.1667, 0.6667, 0.4858], ["N", 0.3333, 1.0, 0.4858], ["N", 0.1667, 0.1667, 0.4858], ["N", 0.3333, 0.5, 0.4858], ["N", 0.5, 0.8333, 0.4858], ["N", 0.5, 0.3333, 0.4858], ["N", 0.6667, 0.6667, 0.4858], ["N", 0.8333, 1.0, 0.4858], ["N", 0.6667, 0.1667, 0.4858], ["N", 0.8333, 0.5, 0.4858], ["N", 0.0, 0.8333, 0.4858], ["N", 1.0, 0.3333, 0.4858], ["Ga", 0.1667, 0.6667, 0.443], ["Ga", 0.3333, 1.0, 0.443], ["Ga", 0.1667, 0.1667, 0.443], ["Ga", 0.3333, 0.5, 0.443], ["Ga", 0.5, 0.8333, 0.443], ["Ga", 0.5, 0.3333, 0.443], ["Ga", 0.6667, 0.6667, 0.443], ["Ga", 0.8333, 1.0, 0.443], ["Ga", 0.6667, 0.1667, 0.443], ["Ga", 0.8333, 0.5, 0.443], ["Ga", 0.0, 0.8333, 0.443], ["Ga", 1.0, 0.3333, 0.443], ["N", 0.0, 0.5, 0.429], ["N", 0.1667, 0.8333, 0.429], ["N", 0.0, 0.0, 0.429], ["N", 0.1667, 0.3333, 0.429], ["N", 0.3333, 0.6667, 0.429], ["N", 0.3333, 0.1667, 0.429], ["N", 0.5, 0.5, 0.429], ["N", 0.6667, 0.8333, 0.429], ["N", 0.5, 0.0, 0.429], ["N", 0.6667, 0.3333, 0.429], ["N", 0.8333, 0.6667, 0.429], ["N", 0.8333, 0.1667, 0.429], ["Ga", 0.0, 0.5, 0.3862], ["Ga", 0.1667, 0.8333, 0.3862], ["Ga", 0.0, 0.0, 0.3862], ["Ga", 0.1667, 0.3333, 0.3862], ["Ga", 0.3333, 0.6667, 0.3862], ["Ga", 0.3333, 0.1667, 0.3862], ["Ga", 0.5, 0.5, 0.3862], ["Ga", 0.6667, 0.8333, 0.3862], ["Ga", 0.5, 0.0, 0.3862], ["Ga", 0.6667, 0.3333, 0.3862], ["Ga", 0.8333, 0.6667, 0.3862], ["Ga", 0.8333, 0.1667, 0.3862], ["N", 0.1667, 0.6667, 0.3722], ["N", 0.3333, 1.0, 0.3722], ["N", 0.1667, 0.1667, 0.3722], ["N", 0.3333, 0.5, 0.3722], ["N", 0.5, 0.8333, 0.3722], ["N", 0.5, 0.3333, 0.3722], ["N", 0.6667, 0.6667, 0.3722], ["N", 0.8333, 1.0, 0.3722], ["N", 0.6667, 0.1667, 0.3722], ["N", 0.8333, 0.5, 0.3722], ["N", 0.0, 0.8333, 0.3722], ["N", 1.0, 0.3333, 0.3722], ["H", 0.3333, 1.0, 0.3499], ["H", 0.1667, 0.1667, 0.3499], ["H", 0.3333, 0.5, 0.3499], ["H", 0.5, 0.8333, 0.3499], ["H", 0.6667, 0.6667, 0.3499], ["H", 0.6667, 0.1667, 0.3499], ["H", 0.8333, 0.5, 0.3499], ["H", 0.0, 0.8333, 0.3499], ["H", 1.0, 0.3333, 0.3499], ["Ga", 0.9986, 0.5005, 0.0085], ["Ga", 0.1667, 0.8385, 0.9993], ["Ga", 0.0013, 0.0045, 1.0], ["Ga", 0.1714, 0.3396, 0.9993], ["Ga", 0.3348, 0.6691, 0.9992], ["Ga", 0.3342, 0.1702, 0.9985], ["Ga", 0.5027, 0.5017, 0.9987], ["Ga", 0.6672, 0.8387, 0.9999], ["Ga", 0.4989, 0.0015, 0.9995], ["Ga", 0.6638, 0.3336, 0.0004], ["Ga", 0.8333, 0.6715, 0.9983], ["Ga", 0.8316, 0.1673, 0.9999], ["N", 0.1671, 0.6696, 0.0137], ["N", 0.3329, 0.0021, 0.0138], ["N", 0.1674, 0.1719, 0.0138], ["N", 0.3366, 0.5042, 0.0136], ["N", 0.4987, 0.8345, 0.0141], ["N", 0.4998, 0.3355, 0.0142], ["N", 0.6675, 0.6702, 0.0135], ["N", 0.8348, 0.0041, 0.0143], ["N", 0.6673, 0.169, 0.0142], ["N", 0.8323, 0.5038, 0.014], ["N", 0.9994, 0.8357, 0.0137], ["N", 0.001, 0.3341, 0.0143], ["Ga", 0.1694, 0.6697, 0.0573], ["Ga", 0.3338, 0.001, 0.0562], ["Ga", 0.1672, 0.1672, 0.0562], ["Ga", 0.3344, 0.5006, 0.0562], ["Ga", 0.5003, 0.8339, 0.0564], ["Ga", 0.499, 0.3333, 0.0564], ["Ga", 0.6663, 0.667, 0.056], ["Ga", 0.8336, 0.0001, 0.0566], ["Ga", 0.6664, 0.1665, 0.0565], ["Ga", 0.8307, 0.5007, 0.0574], ["Ga", 0.9997, 0.8337, 0.0562], ["Ga", 0.0003, 0.3308, 0.0574], ["N", 0.0, 0.5, 0.0708], ["N", 0.1667, 0.8333, 0.0708], ["N", 0.0, 0.0, 0.0708], ["N", 0.1667, 0.3333, 0.0708], ["N", 0.3333, 0.6667, 0.0708], ["N", 0.3333, 0.1667, 0.0708], ["N", 0.5, 0.5, 0.0708], ["N", 0.6667, 0.8333, 0.0708], ["N", 0.5, 0.0, 0.0708], ["N", 0.6667, 0.3333, 0.0708], ["N", 0.8333, 0.6667, 0.0708], ["N", 0.8333, 0.1667, 0.0708], ["Ga", 0.0, 0.5, 0.1135], ["Ga", 0.1667, 0.8333, 0.1135], ["Ga", 0.0, 0.0, 0.1135], ["Ga", 0.1667, 0.3333, 0.1135], ["Ga", 0.3333, 0.6667, 0.1135], ["Ga", 0.3333, 0.1667, 0.1135], ["Ga", 0.5, 0.5, 0.1135], ["Ga", 0.6667, 0.8333, 0.1135], ["Ga", 0.5, 0.0, 0.1135], ["Ga", 0.6667, 0.3333, 0.1135], ["Ga", 0.8333, 0.6667, 0.1135], ["Ga", 0.8333, 0.1667, 0.1135], ["N", 0.1667, 0.6667, 0.1275], ["N", 0.3333, 1.0, 0.1275], ["N", 0.1667, 0.1667, 0.1275], ["N", 0.3333, 0.5, 0.1275], ["N", 0.5, 0.8333, 0.1275], ["N", 0.5, 0.3333, 0.1275], ["N", 0.6667, 0.6667, 0.1275], ["N", 0.8333, 1.0, 0.1275], ["N", 0.6667, 0.1667, 0.1275], ["N", 0.8333, 0.5, 0.1275], ["N", 0.0, 0.8333, 0.1275], ["N", 1.0, 0.3333, 0.1275], ["Ga", 0.1667, 0.6667, 0.1703], ["Ga", 0.3333, 1.0, 0.1703], ["Ga", 0.1667, 0.1667, 0.1703], ["Ga", 0.3333, 0.5, 0.1703], ["Ga", 0.5, 0.8333, 0.1703], ["Ga", 0.5, 0.3333, 0.1703], ["Ga", 0.6667, 0.6667, 0.1703], ["Ga", 0.8333, 1.0, 0.1703], ["Ga", 0.6667, 0.1667, 0.1703], ["Ga", 0.8333, 0.5, 0.1703], ["Ga", 0.0, 0.8333, 0.1703], ["Ga", 1.0, 0.3333, 0.1703], ["N", 0.0, 0.5, 0.1843], ["N", 0.1667, 0.8333, 0.1843], ["N", 0.0, 0.0, 0.1843], ["N", 0.1667, 0.3333, 0.1843], ["N", 0.3333, 0.6667, 0.1843], ["N", 0.3333, 0.1667, 0.1843], ["N", 0.5, 0.5, 0.1843], ["N", 0.6667, 0.8333, 0.1843], ["N", 0.5, 0.0, 0.1843], ["N", 0.6667, 0.3333, 0.1843], ["N", 0.8333, 0.6667, 0.1843], ["N", 0.8333, 0.1667, 0.1843], ["Ga", 0.0, 0.5, 0.2271], ["Ga", 0.1667, 0.8333, 0.2271], ["Ga", 0.0, 0.0, 0.2271], ["Ga", 0.1667, 0.3333, 0.2271], ["Ga", 0.3333, 0.6667, 0.2271], ["Ga", 0.3333, 0.1667, 0.2271], ["Ga", 0.5, 0.5, 0.2271], ["Ga", 0.6667, 0.8333, 0.2271], ["Ga", 0.5, 0.0, 0.2271], ["Ga", 0.6667, 0.3333, 0.2271], ["Ga", 0.8333, 0.6667, 0.2271], ["Ga", 0.8333, 0.1667, 0.2271], ["N", 0.1667, 0.6667, 0.2411], ["N", 0.3333, 1.0, 0.2411], ["N", 0.1667, 0.1667, 0.2411], ["N", 0.3333, 0.5, 0.2411], ["N", 0.5, 0.8333, 0.2411], ["N", 0.5, 0.3333, 0.2411], ["N", 0.6667, 0.6667, 0.2411], ["N", 0.8333, 1.0, 0.2411], ["N", 0.6667, 0.1667, 0.2411], ["N", 0.8333, 0.5, 0.2411], ["N", 0.0, 0.8333, 0.2411], ["N", 1.0, 0.3333, 0.2411], ["H", 0.3333, 1.0, 0.2634], ["H", 0.1667, 0.1667, 0.2634], ["H", 0.3333, 0.5, 0.2634], ["H", 0.5, 0.8333, 0.2634], ["H", 0.6667, 0.6667, 0.2634], ["H", 0.6667, 0.1667, 0.2634], ["H", 0.8333, 0.5, 0.2634], ["H", 0.0, 0.8333, 0.2634], ["H", 1.0, 0.3333, 0.2634], ["O", 0.1763, 0.8432, 0.899], ["Y", 0.9819, 0.7727, 0.8667], ["Y", 0.8143, 0.8315, 0.9315], ["O", 0.6251, 0.5846, 0.6958], ["Y", 0.6697, 0.4901, 0.9306], ["O", 0.8604, 0.377, 0.8479], ["O", 0.9164, 0.1361, 0.8228], ["Y", 0.9792, 0.7777, 0.7483], ["O", 0.458, 0.6863, 0.6845], ["O", 0.0064, 0.9627, 0.6551], ["O", 0.3149, 0.7892, 0.7256], ["O", 0.5784, 0.786, 0.7388], ["Si", 0.1341, 0.7143, 0.8033], ["Y", 0.801, 0.5291, 0.7008], ["Y", 0.0365, 0.1741, 0.8631], ["O", 0.0076, 0.3029, 0.7574], ["O", 0.3708, 0.5586, 0.7689], ["Y", 0.3146, 0.4488, 0.81], ["O", 0.1307, 0.7528, 0.8375], ["O", 0.4915, 0.5132, 0.6491], ["O", 0.2848, 0.2599, 0.8479], ["O", 0.0005, 0.0083, 0.9595], ["Y", 0.9484, 0.3361, 0.8091], ["Y", 0.5034, 0.8327, 0.9314], ["O", 0.4813, 0.4268, 0.8906], ["O", 0.5371, 0.8762, 0.8067], ["O", 0.744, 0.2851, 0.7875], ["Y", 0.3307, 0.9919, 0.7426], ["O", 0.5652, 0.0241, 0.6544], ["O", 0.9367, 0.3775, 0.7088], ["O", 0.4128, 0.3331, 0.7342], ["Y", 0.3511, 0.4961, 0.9298], ["O", 0.2419, 0.2481, 0.7819], ["O", 0.4482, 0.6259, 0.8381], ["O", 0.0131, 0.5466, 0.8897], ["Y", 0.4739, 0.267, 0.6864], ["O", 0.2927, 0.6372, 0.9041], ["O", 0.2144, 0.2993, 0.9004], ["O", 0.667, 0.297, 0.7102], ["O", 0.0171, 0.7078, 0.7033], ["Si", 0.8815, 0.3854, 0.883], ["O", 0.135, 0.3973, 0.8399], ["O", 0.0362, 0.9754, 0.8449], ["O", 0.7961, 0.6823, 0.834], ["O", 0.0347, 0.9515, 0.7847], ["O", 0.395, 0.0483, 0.6986], ["Y", 0.1445, 0.6725, 0.929], ["Si", 0.0525, 0.3429, 0.7225], ["O", 0.239, 0.8532, 0.7838], ["Y", 0.8747, 0.0093, 0.6832], ["O", 0.3095, 0.1514, 0.6549], ["Y", 0.2213, 0.065, 0.8153], ["Y", 0.3846, 0.9855, 0.8767], ["O", 0.7245, 0.0659, 0.7039], ["O", 0.9776, 0.0171, 0.9036], ["O", 0.8237, 0.6663, 0.958], ["Y", 0.0419, 0.1034, 0.7536], ["Y", 0.1684, 0.9435, 0.6799], ["O", 0.586, 0.7038, 0.9114], ["Y", 0.3946, 0.7636, 0.7687], ["Si", 0.5202, 0.7998, 0.838], ["O", 0.6423, 0.3368, 0.6534], ["Y", 0.1805, 0.0113, 0.9325], ["O", 0.6903, 0.7963, 0.6546], ["Y", 0.2072, 0.6069, 0.8596], ["Si", 0.4022, 0.2973, 0.769], ["O", 0.322, 0.165, 0.9594], ["Y", 0.7487, 0.2011, 0.7425], ["Y", 0.6743, 0.1795, 0.9342], ["O", 0.6732, 0.3428, 0.9607], ["O", 0.2052, 0.7982, 0.6536], ["Y", 0.1373, 0.6008, 0.6824], ["O", 0.202, 0.6127, 0.8035], ["O", 0.8834, 0.1579, 0.6503], ["O", 0.9812, 0.6417, 0.7884], ["O", 0.7947, 0.5672, 0.7453], ["O", 0.1556, 0.8294, 0.9592], ["O", 0.6749, 0.8598, 0.9602], ["Y", 0.8469, 0.9091, 0.8141], ["O", 0.5389, 0.0217, 0.7561], ["O", 0.8441, 0.1856, 0.9596], ["Y", 0.0107, 0.1948, 0.9336], ["O", 0.7478, 0.3637, 0.9024], ["O", 0.513, 0.0036, 0.9601], ["O", 0.2037, 0.4729, 0.7141], ["O", 0.9399, 0.4835, 0.6559], ["Y", 0.7443, 0.5469, 0.7918], ["Y", 0.7645, 0.2419, 0.6713], ["O", 0.5064, 0.4974, 0.9586], ["O", 0.0337, 0.1948, 0.7099], ["O", 0.171, 0.3627, 0.9592], ["O", 0.3346, 0.1442, 0.8947], ["O", 0.4063, 0.8164, 0.8565], ["O", 0.7489, 0.7498, 0.776], ["O", 0.3238, 0.6686, 0.9588], ["O", 0.5554, 0.0127, 0.9026], ["O", 0.8547, 0.8795, 0.7259], ["O", 0.1403, 0.9911, 0.7273], ["Si", 0.5702, 0.649, 0.6698], ["O", 0.2013, 0.5123, 0.6425], ["Y", 0.6294, 0.6402, 0.8692], ["Y", 0.5023, 0.9094, 0.6962], ["Y", 0.5561, 0.0951, 0.8015], ["O", 0.8087, 0.6768, 0.8975], ["O", 0.5091, 0.4208, 0.7908], ["O", 0.6755, 0.8503, 0.8503], ["Y", 0.4287, 0.5483, 0.7256], ["Si", 0.3364, 0.2822, 0.8825], ["O", 0.925, 0.2691, 0.895], ["Si", 0.7365, 0.8516, 0.7511], ["O", 0.4058, 0.071, 0.8339], ["O", 0.8062, 0.0056, 0.7669], ["O", 0.4087, 0.1572, 0.7771]]}, "definitions": "The barrier for holes is the channel's valence edge less the insulator's, and that for electrons is the insulator's conduction edge less the channel's. By our own rule, the glass's valence edge passes over one filled level for every 20 anions, which in oxides usually puts it 0.2 to 0.7 eV under the highest, and with nitrogen can put it further. Its conduction edge passes over up to as many empty levels that are spread over fewer than ten atoms.", "run_times": ["r²SCAN and HSE06 on the channel's crystal (4 atoms): 11 s on 16 vCPUs (Intel Xeon).", "melt, quench and vibrations of the glass with PET-MAD, 6 runs (104 atoms): 2,905 to 3,006 s each on 4 vCPUs (AMD EPYC).", "r²SCAN relaxation of the glass in the DFT code, 6 runs (104 atoms): 149 to 583 s each on 16 vCPUs (AMD EPYC, Intel Xeon).", "levels of the glass in the DFT code, once with HSE06 and twice with dielectric-dependent PBE0, 6 runs (104 atoms): 224 to 432 s each on 16 vCPUs (AMD EPYC, Intel Xeon).", "melt and quench of the insulator on the channel with PET-MAD, 10 runs (281 atoms): 1,035 to 2,093 s each on 16 vCPUs (AMD EPYC).", "r²SCAN relaxation of the stack in the DFT code, 10 runs (371 atoms): 319 to 1,442 s each on 16 vCPUs (AMD EPYC, Intel Xeon)."]}